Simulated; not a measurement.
{"formula": "AlGeTe3", "space_group": "P-31m", "property": "electronic permittivity and Born charges", "method": {"name": "HSE06 perturbation theory, with the ions held, on the structure from r²SCAN+rVV10", "program": "dft", "known_error": "In our tests of HSE06 on 19 crystals without moments, the electronic permittivity was typically 2% from the measured one, and at worst 35% too low."}, "notes": ["The indices and the reflectance, at normal incidence, hold well below the gap and above the vibrations, and the polarisability is by Clausius and Mossotti's relation. A single permittivity is a mean over directions, and the single index and the reflectance follow from the mean electronic permittivity. The principal indices are listed lowest first, and the birefringence is their spread.", "Tensors have x along a and y in the plane of a and b, and a Born tensor is that of the atom at its site's listed position, with a row for each direction of the field.", "The structure's stability wasn't tested in HSE06.", "The values leave out spin–orbit coupling.", "The remaining notes are on the crystal's structure and ground state.", "The gap in r²SCAN+rVV10 is typically 20 to 30% too narrow, by our tests.", "With spin–orbit coupling a gap in r²SCAN+rVV10 is usually too narrow, so it needn't be nearer the real one than the gap without."], "caution": "Some of these results are doubtful; see the notes after them.", "values": {"electronic_permittivity": 9.92, "refractive_index": 3.15, "principal_refractive_indices": [2.505, 3.427, 3.427], "birefringence": 0.922, "reflectance_below_the_gap": 0.268, "electronic_polarisability_Å3_per_formula_unit": 26.7, "electronic_permittivity_tensor": [[11.7, 0, 0], [0, 11.7, 0], [0, 0, 6.28]], "born_charges_e": [{"site": "Al", "mean": 3.06, "tensor": [[3.82, 0, 0], [0, 3.82, 0], [0, 0, 1.54]]}, {"site": "Ge", "mean": 1.55, "tensor": [[2.12, 0, 0], [0, 2.12, 0], [0, 0, 0.41]]}, {"site": "Te", "mean": -1.54, "tensor": [[-2.0, 0, 0.47], [0, -1.96, 0], [0.02, 0, -0.65]]}]}, "structure": {"cell": {"a": 6.935, "c": 7.166}, "sites": [["Al", "2c", "1/3", "2/3", 0], ["Ge", "2e", 0, 0, 0.1662], ["Te", "6k", 0.3623, 0, 0.2469]], "relaxed_in": "r²SCAN+rVV10", "starting_structure": "a calculated one, made by putting other elements into a structure from the Materials Project or the Crystallography Open Database and relaxing it with the learned potential PET-OMat"}, "ground_state": {"method": "r²SCAN+rVV10", "program": "dft", "energy_above_hull_meV_per_atom": 0, "magnetic_order": "none"}, "notes_on_the_results": {"notes": ["Where the gap without exact exchange is narrow or closed, as it is here, HSE06's electronic permittivity can be far off."]}, "run_times": {"this_property": ["HSE06 single point (10 atoms, 48 k-points): 40 s on 16 vCPUs (Intel Xeon).", "HSE06 DFPT permittivity and Born charges with their ground state (10 atoms, 48 k-points, further k-points of its own for the field's response): 6.0 min on 32 vCPUs (Intel Xeon).", "Together these used 3.4 vCPU-hours."]}}